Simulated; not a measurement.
{"formula": "Li4MnCr3(PO4)4", "space_group": "Pm", "property": "relaxed structure and formation energy", "method": {"name": "r²SCAN+U (U = 1.7 eV on Mn and 1 eV on Cr)", "program": "dft", "known_error": "On oxides and halides with a U in our tests, it missed measured formation enthalpies by 0.03 eV per atom and volumes by 1% on average. Its competing phases and elements may have used any of our builds. Put on one zero, their energies agreed within 0.13 meV per atom in nine of ten, but about one magnetic run in fifty ended in another state."}, "notes": ["A learned potential took the relaxation's first steps, and DFT finished it. No distortion of lower symmetry was looked for, except any that an order of spins or orbitals brings, so the crystal may be unstable against one.", "The hull is built from a list of measured and predicted phases of these elements, in the same method. Most of those were relaxed by a learned potential and then loosely by DFT, which in a few left the potential's cell as it was.", "The energies of the metals with a U, and of O₂, F₂ and Cl₂, each have a shift that is fitted to measured formation enthalpies.", "A label such as Li1 counts that element's sites, in the structure's order.", "The formation energy is relative to bcc Li, Mn's fitted energy, Cr's fitted energy, black P (measured enthalpies usually start from red P or else from white P, which lies higher) and O₂'s fitted energy.", "Our list of phases has no other structure of this formula, so none was compared.", "The relaxed crystal is itself among the listed phases, one from the Materials Project.", "In our tests on oxides, the gap in r²SCAN with a U missed measured ones by 0.5 eV on average, and was about as often too wide as too narrow.", "r²SCAN+U can choose the wrong magnetic order, or give one to a crystal that really has none."], "caution": "Some of these results are doubtful; see the notes after them.", "values": {"formation_energy_eV_per_atom": -2.443, "energy_above_hull_meV_per_atom": 35, "band_gap_eV": 1.69, "gap_is_direct": false, "least_direct_gap_eV": 1.7, "density_g_per_cm3": 3.44, "volume_Å3_per_atom": 10.67, "magnetic_order": "ferrimagnetic", "kind_of_order_is_decided_in_this_method": false, "net_moment_μB_per_formula_unit": 1.0, "dimensions_of_bonding": 3, "is_polar": true, "nearest_neighbours_Å": {"P–O": 1.53, "Cr–O": 2.02, "Li–O": 2.1, "Mn–O": 2.11}, "neighbours": {"Li1 and Li2": "6 O at 2.10 to 2.30 Å [LiO₆ octahedron, angles 70 to 112°]", "Mn": "6 O at 2.11 to 2.28 Å [MnO₆ octahedron, angles 65 to 121°]", "Cr1, Cr2 and Cr3": "6 O (4 at 2.02 to 2.12 and 2 at 2.37 to 2.41 Å)", "P1, P2, P3 and P4": "4 O at 1.53 to 1.55 Å", "O1 and O3": "1 P at 1.53 to 1.54 Å, 2 Li at 2.13 to 2.18 Å and 1 Mn at 2.11 to 2.22 Å", "O2, O4, O5, O6, O7 and O8": "1 P at 1.54 to 1.55 Å, 1 Cr at 2.02 to 2.10 Å and 2 Li at 2.16 to 2.30 Å", "O9 and O11": "1 P at 1.54 Å, 2 Cr (1 at 2.09 to 2.10 and 1 at 2.37 to 2.39 Å) and 1 Li at 2.10 to 2.13 Å", "O10": "1 P at 1.55 Å, 1 Li at 2.10 Å, 1 Mn at 2.15 Å and 1 Cr at 2.41 Å", "O12": "1 P at 1.55 Å, 1 Cr at 2.12 Å, 1 Li at 2.18 Å and 1 Mn at 2.28 Å"}, "shortest_distances_of_other_pairs_Å": {"Li–Li": 3.08, "Li–Cr": 3.26, "Li–Mn": 3.3, "Mn–Cr": 3.91, "Cr–Cr": 3.98}, "lowest_mixture_of_other_formulas": [{"formula": "Li3Cr2(PO4)3", "space_group": "R-3", "share_of_atoms": 0.5, "formation_energy_eV_per_atom": -2.554, "structure_is_from": "the Materials Project"}, {"formula": "LiMnPO4", "space_group": "Pnma", "share_of_atoms": 0.25, "formation_energy_eV_per_atom": -2.533, "structure_is_from": "the Materials Project"}, {"formula": "Cr2O3", "space_group": "R-3c", "share_of_atoms": 0.143, "formation_energy_eV_per_atom": -2.375, "structure_is_from": "the Materials Project"}, {"formula": "Li3PO4", "space_group": "Pmn2_1", "share_of_atoms": 0.086, "formation_energy_eV_per_atom": -2.662, "structure_is_from": "the Materials Project"}, {"formula": "P", "share_of_atoms": 0.021}], "energy_above_that_mixture_meV_per_atom": 35}, "structure": {"cell": {"a": 4.716, "b": 6.249, "c": 10.14, "beta": 90.75}, "sites": [["Li", "2c", 0, 0.2467, 0], ["Li", "2c", 0.49, 0.2472, 0.5077], ["Mn", "1a", 0.4593, 0, 0.2205], ["Cr", "1a", 0.0524, 0, 0.7177], ["Cr", "1b", 0.5529, 0.5, 0.789], ["Cr", "1b", 0.9365, 0.5, 0.2886], ["P", "1a", 0.5869, 0, 0.9067], ["P", "1a", 0.9108, 0, 0.4135], ["P", "1b", 0.0754, 0.5, 0.5974], ["P", "1b", 0.4073, 0.5, 0.0961], ["O", "1a", 0.2344, 0, 0.4112], ["O", "1a", 0.2606, 0, 0.901], ["O", "1a", 0.7081, 0, 0.0488], ["O", "1a", 0.795, 0, 0.5558], ["O", "1b", 0.1812, 0.5, 0.4532], ["O", "1b", 0.3025, 0.5, 0.9507], ["O", "1b", 0.7327, 0.5, 0.1063], ["O", "1b", 0.7498, 0.5, 0.6048], ["O", "2c", 0.2102, 0.3022, 0.6641], ["O", "2c", 0.2743, 0.3005, 0.1613], ["O", "2c", 0.7144, 0.1981, 0.8383], ["O", "2c", 0.7758, 0.1958, 0.3429]], "relaxed_in": "r²SCAN+U (U = 1.7 eV on Mn and 1 eV on Cr)", "before_relaxation": {"source": "a calculated one from the Materials Project", "space_group": "Pm", "cell": {"a": 4.779, "b": 6.316, "c": 10.327, "beta": 90.65}, "sites": [["Li", "2c", 0, 0.2484, 0], ["Li", "2c", 0.4962, 0.2492, 0.5033], ["Mn", "1a", 0.4692, 0, 0.2193], ["Cr", "1a", 0.0484, 0, 0.7168], ["Cr", "1b", 0.5505, 0.5, 0.7863], ["Cr", "1b", 0.9493, 0.5, 0.2858], ["P", "1a", 0.5859, 0, 0.9051], ["P", "1a", 0.9169, 0, 0.4104], ["P", "1b", 0.0798, 0.5, 0.5955], ["P", "1b", 0.4155, 0.5, 0.095], ["O", "1a", 0.2393, 0, 0.4076], ["O", "1a", 0.2611, 0, 0.8996], ["O", "1a", 0.707, 0, 0.0458], ["O", "1a", 0.7993, 0, 0.5509], ["O", "1b", 0.1887, 0.5, 0.4531], ["O", "1b", 0.3065, 0.5, 0.9518], ["O", "1b", 0.7398, 0.5, 0.1035], ["O", "1b", 0.7555, 0.5, 0.6023], ["O", "2c", 0.213, 0.3024, 0.662], ["O", "2c", 0.2845, 0.3011, 0.1608], ["O", "2c", 0.7135, 0.1975, 0.8372], ["O", "2c", 0.7827, 0.1954, 0.3402]]}}, "notes_on_the_results": {"notes": ["Through its 6 O, Li1 shares edges with 2 Li, 2 Cr and 2 P, and corners with 2 Mn, 2 Cr and 2 P. Through its 6 O, Li2 shares edges with 2 Li, 1 Mn, 1 Cr and 2 P, and corners with 4 Cr and 2 P. Through its 6 O, Mn shares edges with 2 Li and 1 P, and corners with 4 Li, 4 Cr and 4 P. Through their 6 O, Cr1 and Cr2 each share edges with 2 Li and 1 P, and corners with 4 Li, 4 Cr (Cr–O–Cr 125 to 126°) and 4 P. Through its 6 O, Cr3 shares edges with 2 Li and 1 P, and corners with 4 Li, 4 Mn and 4 P. Through its 4 O, each P shares edges with 2 Li, 0 to 1 Mn and 0 to 1 Cr, and corners with 2 Li, 0 to 2 Mn and 2 to 4 Cr.", "The magnetic order is undecided, since the lowest states are too close to rank with confidence.", "The gap depends on the order: in r²SCAN+U and on the same k-points, another state, with opposed spins and no net moment, has a gap that is 0.14 eV wider.", "Occupations of the d shells' natural orbitals, out of 1 for each spin, with U = 1 eV on Cr and 1.7 eV on Mn: Mn, majority 1.00 × 2, 0.99 × 3 and minority 0.08, 0.07, 0.03 × 2, 0.02; Cr1, majority 0.99 × 2, 0.98 × 2, 0.19 and minority 0.14, 0.08, 0.05 × 2, 0.03; Cr2, majority 0.99 × 2, 0.98 × 2, 0.19 and minority 0.14, 0.08, 0.05 × 2, 0.03; Cr3, majority 0.99 × 2, 0.98 × 2, 0.19 and minority 0.14, 0.07, 0.05, 0.04, 0.03.", "The electrons with a U may settle in several states, and this is the lowest that a search found in this cell.", "The band gap is indirect, from the zone-boundary point k = (0, 0, 0.5) to the zone-boundary point k = (0.5, 0, 0). Both edges of the gap belong to the minority spin. The least direct gap within one spin lies at Γ. Here k is in the reciprocal axes of the conventional cell."]}, "run_times": {"relaxation_and_ground_state": ["The learned potential PET-OMat, first guess at the structure, which DFT may not use (28 atoms): 10 s on 4 vCPUs (Intel Xeon).", "r²SCAN+U single point, 44 runs (spin-polarised): from 7 s (28 atoms, 36 k-points) to 74 s (56 atoms, 60 k-points) on 16 vCPUs, summing to 14 min.", "r²SCAN+U single point, 2 runs (28 atoms, 16 k-points, spin-polarised, light settings): 13 to 25 s each on 4 vCPUs.", "r²SCAN+U search for the lowest filling of the orbitals, 2 runs (28 atoms, 12 k-points, spin-polarised, light settings): 39 s to 2.2 min each on 4 vCPUs (Intel Xeon).", "r²SCAN+U relaxation (28 atoms, 36 k-points, spin-polarised, 6 steps): 43 s on 16 vCPUs (Intel Xeon).", "r²SCAN+U single point with band energies, 2 runs (28 atoms, 120 k-points, spin-polarised): 71 s (bands at 26 k-points) and 83 s (bands at 95 k-points) on 16 vCPUs (Intel Xeon).", "Together these used 4.8 vCPU-hours."]}}